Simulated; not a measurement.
{"formula": "W2IrB2", "space_group": "Immm", "property": "optical response and colour of a metal", "method": {"name": "r²SCAN", "program": "dft", "known_error": "In our tests on 21 metals, its reflectance near 633 nm missed the measured one by 4 percentage points in the median, but by 19 to 28 in copper, TiN and AuAl₂, and in an earlier test by 38 in VN."}, "notes": ["The spectrum is that of independent particles, without local fields or spin–orbit coupling. The free electrons' damping isn't calculated, but taken as 0.1 eV. The transitions between bands are smeared by 0.1 eV, and their lifetimes, which would smooth peaks and dips, are left out.", "A reflectance is a flat surface's at normal incidence, and the colour is that of its mirror reflection in daylight. They and ε are means over polarisations. The film is free-standing and has that mean ε, and the sunlight is AM1.5G. The sphere is far smaller than the wavelength, and a value for a range is a mean over photon energy.", "The lowest plasmon is taken as the first energy at which ε₁ rises through zero with an ε₂ under 2, or under 5 if that zero is sharp."], "values": {"unscreened_plasma_energy_of_free_electrons_eV": 4.8, "least_unscreened_plasma_energy_over_polarisations_eV": 3.83, "polarisation_of_plasmon_and_onset": "along b", "lowest_plasmon_eV": null, "interband_onset_eV": null, "reflectance_percent": {"450 nm": 56, "550 nm": 58, "633 nm": 60, "650 nm": 60}, "permittivity_at_633_nm": {"ε1": 0.58, "ε2": 30}, "interband_ε2": {"0.5 eV": 51, "0.75 eV": 45, "1 eV": 45, "1.25 eV": 35, "1.5 eV": 35, "2 eV": 29, "3 eV": 19, "5 eV": 13}, "colour_CIELAB": {"L*": 81, "a*": 2, "b*": 2, "C*": 3}, "sunlight_absorbed_by_an_opaque_piece_percent": 39, "daylight_through_a_10_nm_film_percent": 17, "width_of_hyperbolic_range_eV": 0.0, "absorption_of_a_small_sphere_in_water_um2_per_um3": {"400 to 700 nm": 11, "700 to 1350 nm": 3.6}, "mean_interband_ε2_from_800_to_2500_nm": 41}, "structure": {"cell": {"a": 3.243, "b": 4.734, "c": 7.361}, "sites": [["W", "4i", 0, 0, 0.3057], ["Ir", "2b", 0, 0.5, 0.5], ["B", "4g", 0, 0.3118, 0]], "relaxed_in": "r²SCAN", "starting_structure": "a calculated one from the Alexandria database"}, "ground_state": {"method": "r²SCAN", "program": "dft", "energy_above_hull_meV_per_atom": 56, "magnetic_order": "none"}, "notes_on_the_results": {"notes": ["The free electrons' plasma energy is 4.80 eV (4.4 along a, 6.0 along b and 3.8 along c). The plasmon is given for light polarised along b, where the crystal conducts best. That polarisation's ε₁ first rises through zero at 3.61 eV, but with an ε₂ of 7.9 that is too damped to count as a plasmon. That polarisation has no plasmon up to 24 eV.", "For light polarised along b, the ε₂ of the transitions between bands is already over 1 at 0.3 eV, the lowest energy that is looked at, so no onset is given.", "At 633 nm, by axis, ε is 9.0 + 28i along a, −9.2 + 34i along b and 1.9 + 28i along c. Depending on the polarisation, it reflects 55% along a, 67% along b and 58% along c, a contrast of 11 points by the unrounded values.", "The absorption of a small sphere of it in water has no strong, clear peak between 0.5 and 5 eV, but rises to 36 μm² per μm³ by 5 eV. The sphere's plasmon needs ε₁ near −3.5 and a small ε₂.", "From 3.79 eV to 8 eV, the highest that is looked at, ε₁ is negative for one polarisation and positive for another, and that is the widest of several such stretches. But to count as hyperbolic it has to be larger in size than ε₂ in both, and no such range is 0.05 eV wide. Within that stretch it comes nearest at 5.19 eV, where ε is −4.8 + 13i along a, 5.2 + 14i along b and −1.2 + 10i along c."]}, "run_times": {"this_property": ["r²SCAN single point with independent-particle optics (5 atoms, 1,080 k-points, 62 bands, k·p interpolation between the k-points): 73 s on 4 vCPUs (AMD EPYC)."]}}